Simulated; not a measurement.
{"title": "A matched pair for the selective deposition of Co: CoCp(CO)₂, with BuSH as the inhibitor, on Ru(0001) and on SiOCH", "precursor": "CoCp(CO)₂ [dicarbonyl(cyclopentadienyl)cobalt]", "inhibitor": "BuSH [butanethiol]", "co-reactant": "H₂ [hydrogen]", "series": ["Selective deposition: each precursor, after BuSH [butanethiol], on two surfaces. The first is bare Ru(0001), and the second is methylated amorphous SiO₂ (a model of SiOCH), with 2.8 Si–CH₃ and 1.4 OH per nm²", "Selective deposition: CoCp(CO)₂ [dicarbonyl(cyclopentadienyl)cobalt], after each inhibitor, on two surfaces. The first is bare Ru(0001), and the second is methylated amorphous SiO₂ (a model of SiOCH), with 2.8 Si–CH₃ and 1.4 OH per nm²"], "method": "Plane-wave PAW DFT, on periodic slabs. Learned potentials quenched any glass and proposed the poses and paths, and r²SCAN+rVV10 refined the lowest, so it gives the structures, bond lengths and charges. The other functionals' energies are single points on those structures, with hybrids only where the slab has a gap. A lower pose or path may exist, and only a few sorts of first reaction were searched. On a layer those were up to three sorts at what is left of the surface, and one attack on the inhibitor.", "known_errors": "Such calculations failed our test of whether they predict a measured selectivity. A kinetic rule, which we fixed beforehand, turned their energies into a call of growth on one surface, on the other, or with no selectivity. It was right for 22 of 50 published cases (44%), where always saying “no selectivity” is right for 25. Of the 25 selective cases it got 6 and had 3 backwards, and it called 9 of the other 25 selective. Where all the functionals agreed it was right for 19 of 38. On 24 further cases it got 11, as does that same guess. This tests the slabs, the energies and that rule together, and says nothing of any one energy's accuracy. The simpler comparisons of rates that are given here weren't tested themselves, and neither they nor the methods' agreement should be read as a forecast of whether or where a film grows. Each surface is one small, ideal patch, which is taken to stay as it is. A rate is that of the most reactive site that was found, however scarce, so a face with few such sites can seem as reactive as one with many. Steps, grain boundaries, dirt, later reactions, the precursor's decomposition in the gas and the growth of nuclei are left out, so a ratio of first steps' rates isn't a film's selectivity. This method's transition states missed our check against measurements: r²SCAN+rVV10 put 18 of 19, mostly of small molecules on silicon and metals, lower against the gas than experiments do, and was off by 0.38 eV on average (76% of their mean size, or 3.7 decades in a rate at 250 °C), and rev-vdW-DF2 by 0.30 eV (59%). A second check judged r²SCAN+rVV10's mean errors by pass marks that we fixed beforehand. Its measurements are mostly of small molecules, and its desorptions mostly of weakly bound ones, near 200 K. The 55 free-energy barriers to desorption from metals were 22% off, mostly too high, which passes, but is no better than guessing one value for all (rev-vdW-DF2 was 30% off, mostly too low, and misses). Without Au and Ag r²SCAN+rVV10's error is 32%, which would miss. The 31 on bare oxides and graphite were 18% off, which passes (rev-vdW-DF2 was 29% off, and misses). The 20 prefactors of desorption were 1.5 decades off, mostly too high, which only just passes, but is no better than guessing one value for all. The 16 free-energy barriers to a first reaction on metals were 26% off, mostly too low, which misses (rev-vdW-DF2 was 26% off, mostly too low, and misses). The 14 free-energy barriers to a layer's decomposition on metals were 51% off, mostly too high, which misses, and is no better than guessing one value for all (rev-vdW-DF2 was 50% off, and misses). The worst was four times too high, in a perfect layer that left its fragments no free site, and 3 more layers gave no value. The 10 chances that a precursor reacts at a collision were 4.2 decades off, too high in 8, which misses, and is no better than guessing one value for all (rev-vdW-DF2 was 4.0 decades off, too high in 8, and misses). About half of those references are our estimates from the dose that saturates a face, whereas the calculation is for its best site. The 12 chances that H₂ or CH₄ reacts at a collision with a metal were 1.6 decades off, too high in 12, which passes (rev-vdW-DF2 was 1.0 decades off, too high in 10, and passes). The 43 full layers' densities were 27% off, which misses. On metals the outcome was right for 42 of 43 molecules that react on heating, and 18 of 27 that leave whole, which misses. Another 5 of its slowest cases hadn't ended. No rate was checked for a precursor of Mo, Ru or Hf, on a native oxide, or for any precursor on a layer. The SiOCH slab may not be in its lowest form. ", "definitions": "Energies are electronic ones, in eV, with no zero-point term. A binding energy, a top and a reaction energy count from the surface and the molecule apart, and are negative where they lie lower. A reaction's top is its highest saddle, or what stands in for one, and its products may lie higher still. Its barrier is that top above the whole molecule's bound state, as it's given. No barrier was searched between that state and the gas or a path's start, so the desorption barrier is taken as the binding's size. A reaction's values are those of the site where its path was followed, and its product may lie lower at another. A table of the fastest reaction's rates takes each method's own fastest at each temperature. But on a layer each reaction's way in from the gas was followed too, and gives the top where it's the harder step. A layer's loss counts from the intact layer, with any co-reactant apart. It's that of one of the better-held molecules, so a weaker one may go sooner, and the last ones later. A method that has no value for it is given r²SCAN+rVV10's in the fates. Those and the uptakes are a freshly dosed layer's, before any co-reactant. A star marks what is bound to the surface, and ·H a molecule or ligand that has taken up a hydrogen.", "rates": {"about": "Rates are by transition-state theory, from each named method's energies on r²SCAN+rVV10's structures, with a value for each temperature. The spread is the range of the methods' logarithms. rev-vdW-DF2 and optB88-vdW are close kin, so their agreement shows little. Gases are ideal, with their translation, rigid rotation, symmetry number and spin. Calculated vibrations are r²SCAN+rVV10's harmonic ones, of the whole molecule and of the surface's light atoms that it engages. A small imaginary one counts as real, and any under 50 cm⁻¹ is raised to that. Estimated vibrations come from a rule of ours, which turns a gas's rigid motions into soft vibrations and is fitted to calculated ones, so their prefactors are only typical ones. On 919 calculated states, most of them outside that fit, it misses the free energy's thermal part by 12% on average (about 13-fold in a rate at 280 °C), and by far more with bulky ligands, so it's shifted to match a like calculated state where there is one. For a bulky precursor that is bonded or reacting on an insulator's layer, that shift instead comes from fits of ours to how tightly its structure is held, made on about 4,000 calculated states. With each face left out in turn, they miss those states' thermal part by 5% on average (about threefold in a rate at 250 °C). They're less sure in the most crowded states, and at a top that is no saddle. On a conductor's layer the same fits are used, and are less sure, since they were made on insulators. They're corrected there by half of their mean miss on the clean face, for that precursor or else for others. Every site is taken to cover 0.2 nm², to match the calculated one, to ignore its neighbours and to trap each molecule that strikes it while it's empty. Desorption follows from that by detailed balance. “At once” marks a constant over kT/h, about 10¹³ s⁻¹, where this theory fails and no spread is given. A reaction's rate is how fast an unreacted site is converted for good, if that were its only reaction. A product can fall back until its by-product leaves, or until a further step uses it up, which is assumed to take a second. Only the time that a site spends unreacted is counted, so a rate can exceed that step's. A reaction with no barrier, whose product lies below the bound molecule, is taken straight from the gas, with no wait as that molecule, so its rate is an upper limit. A layer's group that leaves as a molecule counts as lost only once it's in the gas. An H atom that splits off an arriving molecule on a metal is assumed not to return. The rate includes the wait for a molecule, so it can't exceed the collisions, and methods that all reach that limit may still differ on the barrier. Tunnelling, other conformers and a weakly bound molecule's free gliding are left out, so the spread isn't the whole error. These are single steps on an ideal face, and not rates of growth.", "celsius": [150, 250, 350], "pressures_Pa": {"precursor": 10, "inhibitor": 100, "co-reactant": 100}}, "surfaces": {"Ru(0001)": {"is": "bare Ru(0001)", "work_function_eV": {"r²SCAN+rVV10": 5.15}}, "SiOCH": {"is": "methylated amorphous SiO₂ (a model of SiOCH), with 2.8 Si–CH₃ and 1.4 OH per nm²", "note": "This is one patch of 1.5 nm² of one glass, whose sites differ from each other and from other patches'. It has strained small rings, and hollows about 5 Å deep. Its methyls are all on top, where a real low-k film also has them inside, and often pores.", "slab's_band_edges_from_the_vacuum_eV": {"r²SCAN+rVV10": {"highest_filled": -7.73, "lowest_empty": -1.43}, "HSE06-D3(BJ)": {"highest_filled": -8.57, "lowest_empty": -1.24}}}}, "precursor_on_the_clean_surfaces": {"Ru(0001)": {"cell": "1.01 nm², 64 atoms before the gas, 3×3 k-points and 540 eV", "whole_molecule": {"held_by": "6 bonds between its C and the face's Ru, 3 bonds between its Co and the face's Ru and 2 bonds between its O and the face's Ru", "shortest_distances_Å": {"its C to the face's Ru": 2.12, "its Co to the face's Ru": 2.62, "its O to the face's Ru": 2.16}, "its_most_stretched_bond": "Co–C, by 11%", "bader_charge_of_the_bound_molecule_e": -0.98, "binding_energy_eV": {"r²SCAN+rVV10": -3.85, "rev-vdW-DF2": -3.34, "optB88-vdW": -3.14, "spread": "0.71 eV (18%)"}, "vibrations": "calculated", "desorption": {"log10_prefactor_per_second_at_250_C": 19.5, "log10_rate_constant_per_second": {"r²SCAN+rVV10": [-26.2, -17.4, -11.5], "rev-vdW-DF2": [-20.0, -12.5, -7.4], "optB88-vdW": [-17.7, -10.6, -5.8], "spread": [8.5, 6.8, 5.7]}}}, "fastest_reaction_by_r²SCAN+rVV10_at_250_C": {"equation": "CoCp(CO)₂ → Co(C₅H₅)(CO)* + CO*", "doubts": ["Some of these results are doubtful; see the notes after them."], "sort": "scission of its Co–CO bond", "bader_charge_of_the_gas's_atoms_at_its_end_e": -0.82, "reaction_energy_eV": {"r²SCAN+rVV10": -4.2, "rev-vdW-DF2": -3.73, "optB88-vdW": -3.6, "spread": "0.60 eV (14%)"}, "vibrations": "calculated", "notes_on_the_results": {"doubts": ["No barrier was found on the path to its product, so its rate is an upper limit."]}}, "other_reactions": [{"equation": "CoCp(CO)₂ → C₇H₄CoO₂* + H*, by C–H scission", "doubts": ["Some of these results are doubtful; see the notes after them."], "r²SCAN+rVV10": {"reaction_energy_eV": -3.81}, "notes_on_the_results": {"doubts": ["Another proposed path, which might be lower, came to nothing in DFT."]}}]}, "SiOCH": {"cell": "1.45 nm², 109 atoms before the gas, 1×1 k-points and 540 eV", "whole_molecule": {"held_by": "no bond or hydrogen bond, going by distances", "shortest_distances_Å": {"its C to the face's H": 2.5}, "bader_charge_of_the_bound_molecule_e": 0.03, "binding_energy_eV": {"r²SCAN+rVV10": -0.75, "rev-vdW-DF2": -0.63, "optB88-vdW": -0.94, "HSE06-D3(BJ)": -0.82, "ωB97M-V": -0.81, "spread": "0.31 eV (41%)"}, "vibrations": "calculated", "desorption": {"log10_prefactor_per_second_at_250_C": 17.6, "log10_rate_constant_per_second": {"r²SCAN+rVV10": [10.1, 11.5, 12.5], "rev-vdW-DF2": [11.4, 12.6, "at once"], "optB88-vdW": [7.8, 9.7, 10.9], "HSE06-D3(BJ)": [9.2, 10.8, 11.9], "ωB97M-V": [9.3, 10.9, 11.9], "spread": [3.6, 2.9, null]}}}, "fastest_reaction_by_r²SCAN+rVV10_at_250_C": {"equation": "O–H* + CoCp(CO)₂ → O–Co(CO)₂* + CpH", "sort": "exchange of its C₅H₅ with the face's O–H", "lengths_at_its_top_Å": {"O–H, parting": 1.38, "H–C, forming": 1.28, "Co–O, forming": 1.88}, "reaction_energy_with_the_by_product_in_the_gas_eV": {"r²SCAN+rVV10": 1.64, "rev-vdW-DF2": 1.52, "optB88-vdW": 1.27, "HSE06-D3(BJ)": 1.38, "ωB97M-V": 1.47, "spread": "0.37 eV (23%)"}, "desorption_barrier_of_the_by_product_eV": {"r²SCAN+rVV10": 0.84, "rev-vdW-DF2": 0.72, "optB88-vdW": 0.83, "HSE06-D3(BJ)": 0.71, "ωB97M-V": 0.82, "spread": "0.13 eV (15%)"}, "vibrations": "calculated", "log10_prefactor_per_second_at_250_C": 12.6}, "other_reactions": [{"equation": "CoCp(CO)₂ → Co(C₅H₅)(CO)* + CO", "r²SCAN+rVV10": {"reaction_energy_with_the_by_product_in_the_gas_eV": 1.65}}]}}, "inhibitor_on_the_clean_surfaces": {"Ru(0001)": {"cell": "1.01 nm², 64 atoms before the gas, 3×3 k-points and 510 eV", "whole_molecule": {"held_by": "2 bonds between its S and the face's Ru", "shortest_distances_Å": {"its S to the face's Ru": 2.3}, "bader_charge_of_the_bound_molecule_e": -0.01, "binding_energy_eV": {"r²SCAN+rVV10": -2.08, "rev-vdW-DF2": -1.77, "optB88-vdW": -1.71, "spread": "0.37 eV (18%)"}, "vibrations": "calculated", "desorption": {"log10_prefactor_per_second_at_250_C": 18.3, "log10_rate_constant_per_second": {"r²SCAN+rVV10": [-5.8, -1.2, 1.9], "rev-vdW-DF2": [-2.1, 1.8, 4.5], "optB88-vdW": [-1.4, 2.4, 4.9], "spread": [4.4, 3.6, 3.0]}}}, "fastest_reaction_by_r²SCAN+rVV10_at_250_C": {"equation": "BuSH → SBu* + H*, by S–H scission", "sort": "scission of its S–H bond", "lengths_at_its_top_Å": {"S–H, parting": 1.4}, "bader_charge_of_the_gas's_atoms_at_its_end_e": -0.54, "reaction_energy_eV": {"r²SCAN+rVV10": -3.55, "rev-vdW-DF2": -3.14, "optB88-vdW": -3.02, "spread": "0.53 eV (15%)"}, "vibrations": "calculated", "log10_prefactor_per_second_at_250_C": 12.3}, "other_reactions": [{"equation": "BuSH → C₄H₉S* + H*, by C–H scission", "doubts": ["Some of these results are doubtful; see the notes after them."], "r²SCAN+rVV10": {"reaction_energy_eV": -2.51}, "notes_on_the_results": {"doubts": ["Its reaction energy is that of a lower form of the product, to which no way was calculated."]}}]}, "SiOCH": {"cell": "1.45 nm², 109 atoms before the gas, 1×1 k-points and 540 eV", "whole_molecule": {"held_by": "1 hydrogen bond between its S and the face's H and 1 hydrogen bond between its H and the face's O", "shortest_distances_Å": {"its S to the face's H": 2.22, "its H to the face's O": 2.27}, "bader_charge_of_the_bound_molecule_e": 0.06, "binding_energy_eV": {"r²SCAN+rVV10": -0.76, "rev-vdW-DF2": -0.75, "optB88-vdW": -0.96, "HSE06-D3(BJ)": -0.87, "ωB97M-V": -0.77, "spread": "0.21 eV (28%)"}, "vibrations": "calculated", "desorption": {"log10_prefactor_per_second_at_250_C": 16.9, "log10_rate_constant_per_second": {"r²SCAN+rVV10": [9.3, 10.8, 11.7], "rev-vdW-DF2": [9.4, 10.8, 11.8], "optB88-vdW": [6.8, 8.8, 10.1], "HSE06-D3(BJ)": [7.9, 9.6, 10.8], "ωB97M-V": [9.1, 10.6, 11.6], "spread": [2.6, 2.0, 1.7]}}}, "fastest_reaction_by_r²SCAN+rVV10_at_250_C": {"equation": "OH* + BuSH → SBu* + H₂O", "sort": "condensation of its S–H with the face's O–H group", "lengths_at_its_top_Å": {"S–H, parting": 1.76, "Si–O, parting": 1.8, "H–O, forming": 1.11, "Si–S, forming": 2.4}, "reaction_energy_with_the_by_product_in_the_gas_eV": {"r²SCAN+rVV10": 0.29, "rev-vdW-DF2": 0.25, "optB88-vdW": 0.14, "HSE06-D3(BJ)": 0.13, "ωB97M-V": 0.24, "spread": "0.16 eV (55%)"}, "desorption_barrier_of_the_by_product_eV": {"r²SCAN+rVV10": 0.32, "rev-vdW-DF2": 0.26, "optB88-vdW": 0.31, "HSE06-D3(BJ)": 0.26, "ωB97M-V": 0.28, "spread": "0.06 eV (19%)"}, "vibrations": "calculated and estimated", "log10_prefactor_per_second_at_250_C": 11.5}, "other_reactions": [{"equation": "BuSH → SBu* + H*, by S–H scission, opening one of the face's Si–O bonds", "r²SCAN+rVV10": {"reaction_energy_eV": -0.4}, "notes_on_the_results": {"doubts": ["At 250 °C its product mostly falls back."]}}]}}, "inhibitor_layers": {"Ru(0001)": {"form": "a layer of C₄H₉S from BuSH, held by S–Ru bonds (BuSH → C₄H₉S* + ½ H₂)", "molecules_in_the_cell": 9, "molecules_per_nm2": 5.7, "height_Å": 7.7, "bonds_to_the_face": {"S–Ru": {"for_each_molecule": 2.8, "mean_Å": 2.37}}, "share_of_the_face_hidden_from_above": 0.99, "widest_opening_from_above_Å": 0.2, "widest_opening_with_one_missing_Å": 2.3, "energy_of_adding_the_first_eV": {"r²SCAN+rVV10": -2.93, "rev-vdW-DF2": -2.64, "optB88-vdW": -2.6, "spread": "0.33 eV (11%)"}, "loss_by_heat": {"equation": "C₄H₉S* → C₄H₉* + S*", "doubts": ["Some of these results are doubtful; see the notes after them."], "reaction_energy_eV": {"r²SCAN+rVV10": 0.16, "rev-vdW-DF2": 0.11, "optB88-vdW": 0.09, "spread": "0.07 eV (44%)"}, "vibrations": "calculated and estimated", "log10_rate_of_crossing_its_top_per_molecule_per_second": {"r²SCAN+rVV10": [4.7, 6.3, 7.4], "rev-vdW-DF2": [5.4, 6.8, 7.8], "optB88-vdW": [5.0, 6.5, 7.6], "spread": [0.7, 0.5, 0.4]}, "notes_on_the_results": {"doubts": ["By r²SCAN+rVV10 at 250 °C its product mostly falls back, so its rate of crossing is an upper limit on its decomposing by this path.", "In C₄H₉S* → C₄H₉* + S* nothing was followed to the gas. Its products were reached by no joined path, and may still lie far above their lowest places. So the molecule may decompose nearly as fast as it crosses that top.", "Its reaction energy is that of a lower form of the product, to which no way was calculated.", "The layer is crowded, in that its weakest molecule gains 1.0 eV less than a lone one in r²SCAN+rVV10. Any one molecule's loss can relieve that, so a fast loss may only thin the layer.", "Some states of C₄H₉S* → C₄H₈ + SH* were found at another of the layer's molecules than its first path, so the atoms that are listed for those may be a bystander's."]}}, "loss_by_H₂": {"equation": "C₄H₉S* + H₂ → BuSH + H*", "doubts": ["Some of these results are doubtful; see the notes after them."], "note": "In r²SCAN+rVV10 its top is crossed far faster than this, and the rate is set by the escape of what leaves.", "reaction_energy_with_the_by_product_adsorbed_eV": {"r²SCAN+rVV10": 0.46, "rev-vdW-DF2": 0.58, "optB88-vdW": 0.65, "spread": "0.19 eV (41%)"}, "reaction_energy_with_the_by_product_in_the_gas_eV": {"r²SCAN+rVV10": 1.57, "rev-vdW-DF2": 1.49, "optB88-vdW": 1.74, "spread": "0.25 eV (16%)"}, "vibrations": "calculated", "log10_rate_per_molecule_per_second": {"r²SCAN+rVV10": [-9.5, -5.2, -2.9], "rev-vdW-DF2": [-7.8, -4.5, -2.4], "optB88-vdW": [-10.8, -6.9, -4.3], "spread": [3.0, 2.4, 1.9]}, "notes_on_the_results": {"doubts": ["Another proposed path, which might be lower, came to nothing in DFT.", "A stretch of its way has no located saddle, and a higher one may lie there.", "Its saddle is very loose, or another motion's.", "This is of H₂'s binding. No bound state of the whole molecule was found.", "The layer is crowded, in that its weakest molecule gains 1.0 eV less than a lone one in r²SCAN+rVV10. Any one molecule's loss can relieve that, so a fast loss may only thin the layer."]}}}, "SiOCH": {"no_layer": "No layer was built, since by r²SCAN+rVV10 the whole molecule leaves within a second even at 100 °C, and no reaction that was found would leave a lasting product within an hour at 1 kPa and up to 400 °C."}}, "precursor_on_a_full_layer": {"Ru(0001)": {"note": "These take the layer as given, though r²SCAN+rVV10 doesn't show it to stay at 150 or 250 or 350 °C.", "whole_molecule": {"held_by": "no bond or hydrogen bond, going by distances", "shortest_distances_Å": {"its Co to an inhibitor's H": 2.93}, "height_of_its_Co_above_the_undisturbed_layer's_highest_heavy_atom_Å": 2.8, "bader_charge_of_the_bound_molecule_e": 0.0, "binding_energy_eV": {"r²SCAN+rVV10": -0.4, "rev-vdW-DF2": -0.33, "optB88-vdW": -0.52, "spread": "0.19 eV (48%)"}, "vibrations": "estimated", "desorption": {"log10_rate_constant_per_second": {"r²SCAN+rVV10": ["at once", "at once", "at once"], "rev-vdW-DF2": ["at once", "at once", "at once"], "optB88-vdW": [12.3, "at once", "at once"]}}}, "other_reactions": [{"equation": "CoCp(CO)₂ → Co(C₅H₅)(CO)* + CO*", "doubts": ["Some of these results are doubtful; see the notes after them."], "r²SCAN+rVV10": {"reaction_energy_eV": 1.43}, "notes_on_the_results": {"doubts": ["At 250 °C its product mostly falls back.", "The search moved inhibitors by up to 2.6 Å across the face, and the energies include that. No barrier to those moves was calculated, so the layer may block more than this shows."]}}, {"equation": "CoCp(CO)₂ → C₇H₄CoO₂* + H*, by C–H scission", "doubts": ["Its way in between the inhibitors wasn't followed all the way from the gas, and may have a higher point.", "Some of these results are doubtful; see the notes after them."], "r²SCAN+rVV10": {"reaction_energy_eV": 1.8}, "notes_on_the_results": {"doubts": ["Its saddle wasn't followed down to the reactants and the products.", "The search moved inhibitors by up to 3.0 Å across the face, and the energies include that. No barrier to those moves was calculated, so the layer may block more than this shows."]}}]}}, "precursor_on_a_layer_with_one_molecule_missing": {"Ru(0001)": {"note": "These take the layer as given, though r²SCAN+rVV10 doesn't show it to stay at 150 or 250 or 350 °C.", "doubts": ["Some of these results are doubtful; see the notes after them."], "whole_molecule": {"held_by": "no bond or hydrogen bond, going by distances", "shortest_distances_Å": {"its C to the face's Ru": 3.19}, "height_of_its_Co_above_the_undisturbed_layer's_highest_heavy_atom_Å": -1.9, "bader_charge_of_the_bound_molecule_e": -0.1, "binding_energy_eV": {"r²SCAN+rVV10": -0.65, "rev-vdW-DF2": -0.41, "optB88-vdW": -0.75, "spread": "0.34 eV (52%)"}, "vibrations": "estimated", "desorption": {"log10_prefactor_per_second_at_250_C": 17.2, "log10_rate_constant_per_second": {"r²SCAN+rVV10": [10.8, 12.0, 12.9], "rev-vdW-DF2": ["at once", "at once", "at once"], "optB88-vdW": [9.6, 11.1, 12.0]}}}, "fastest_reaction_by_r²SCAN+rVV10_at_250_C": {"equation": "CoCp(CO)₂ → C₇H₄CoO₂* + H*, by C–H scission", "doubts": ["Some of these results are doubtful; see the notes after them."], "sort": "scission of one of its C–H bonds", "lengths_at_its_top_Å": {"C–H, parting": 1.53}, "reaction_energy_eV": {"r²SCAN+rVV10": -0.42, "rev-vdW-DF2": -0.05, "optB88-vdW": -0.26, "spread": "0.37 eV (88%)"}, "vibrations": "estimated", "log10_prefactor_per_second_at_250_C": 10.9, "notes_on_the_results": {"doubts": ["By r²SCAN+rVV10 at 250 °C its H could return within a second, so its rate holds only if that H is carried off."]}}, "other_reactions": [{"doubts": ["Some of these results are doubtful; see the notes after them."], "r²SCAN+rVV10": {"reaction_energy_with_the_by_product_in_the_gas_eV": 0.35}, "notes_on_the_results": {"doubts": ["Its top is a constrained structure, and no saddle.", "Its top is a structure with the whole precursor held where its way in between the inhibitors was hardest in the learned potential. That top, and so the barrier, are those of getting in between the inhibitors, and not of the change in bonds.", "Other bonds changed too, or an inhibitor was pushed up, and the energies include that."]}}], "notes_on_the_results": {"doubts": ["The whole precursor also has a lower state between the inhibitors. The rates don't wait in it, and so may be too high where it's cool."]}}}, "comparison": {"about": "These are calculated steps on ideal slabs, and no forecast of whether or where a film grows, even where the methods agree. A rule that we built on such steps called 22 of 50 published cases of selective deposition rightly (44%), where always saying “no selectivity” gets 25. What follows comes from the same states as the rates above. The precursor's uptake is how often an empty site gains it for at least a second. Where the bound molecule stays that long, every collision is assumed to count, less any that a calculated saddle before that state turns back. Otherwise it's the collisions times the chance of its likeliest reaction that leaves its central atom there. It has a range where a product can fall back or carry that atom off, or where the whole molecule, if it ignored its neighbours, would fill most sites but leaves within a second, as the further step that uses that state up takes a second or no time. Where r²SCAN+rVV10 has a by-product leave within that second, its calculated exit is the further step, and gives no range. By our own criterion the inhibitor stays where a lone molecule takes the layer's form within 100 s at 100 Pa, and then can't return to the gas within a second. A form that loses an H to a metal, or an acidic one to a bare metallic nitride's N or a metal's adsorbed O (whose hop to the metal is assumed), stays instead unless it's over 0.2 eV uphill in free energy, with that H adsorbed or gone as H₂ at 0.1 Pa, and always where we lack the H's energy. The layer is then taken to be complete, unless heat removes one of its molecules, or takes one over the top of a scission on a metal (other than a β hydrogen's), within a second, which may only thin it, and the precursor then has no rate. Nor has it where a form that wouldn't last crosses such a top, or loses one of two fragments other than H, sooner than it returns to the gas. Otherwise, where no form stays the surface is taken to be clean, though a few molecules may still break there, and where only another form does, whose layer wasn't calculated, the precursor has no rate. A layer is full by our own cut-off on what a further molecule gains, and a missing molecule's site is as it was before the inhibitor came. Further bonds, cross-links and reactions of a molecule's leftover ligands are left out, and only a few sorts of loss were searched. A form that has given off a by-product is assumed not to return, though on a hydroxylated oxide it might, by taking a neighbouring OH's proton.", "the_inhibitor's_fate": {"Ru(0001)": {"r²SCAN+rVV10": ["thins or decomposes", "thins or decomposes", "thins or decomposes"], "rev-vdW-DF2": ["thins or decomposes", "thins or decomposes", "thins or decomposes"], "optB88-vdW": ["thins or decomposes", "thins or decomposes", "thins or decomposes"]}, "SiOCH": {"r²SCAN+rVV10": ["reacts too slowly to stay", "reacts too slowly to stay", "reacts too slowly to stay"], "rev-vdW-DF2": ["reacts too slowly to stay", "reacts too slowly to stay", "reacts too slowly to stay"], "optB88-vdW": ["reacts too slowly to stay", "reacts too slowly to stay", "reacts too slowly to stay"], "HSE06-D3(BJ)": ["reacts too slowly to stay", "reacts too slowly to stay", "reacts too slowly to stay"], "ωB97M-V": ["reacts too slowly to stay", "reacts too slowly to stay", "reacts too slowly to stay"]}}, "log10_of_the_precursor's_uptake_on_Ru(0001)_over_that_on_SiOCH": {"without the inhibitor": {"r²SCAN+rVV10": [19.4, 15.9, 13.9], "rev-vdW-DF2": [18.3, 15.6, 13.8], "optB88-vdW": [15.0, 12.6, 11.3], "spread": [4.4, 3.3, 2.6]}}, "at_250_C": {"the inhibitor": "By r²SCAN+rVV10, on Ru(0001) the inhibitor thins or decomposes, and on SiOCH it reacts too slowly to stay. On Ru(0001) heat breaks up a better-held molecule of the layer in very roughly 10^-6 s (C₄H₉S* → C₄H₉* + S*, +0.2 eV), though its fragments may rejoin. What that leaves can differ from the calculated gap.", "without the inhibitor": "By r²SCAN+rVV10, on Ru(0001) the precursor binds by 3.9 eV and stays, and is assumed to be taken up at every collision, which is an upper limit, as any barrier on its way in is left out. On SiOCH the precursor is taken up by reacting (O–H* + CoCp(CO)₂ → O–Co(CO)₂* + CpH), at under 10^-10 s⁻¹. Its calculated uptake is at least tenfold faster on Ru(0001) by all 3 methods."}}, "run_times": {"about": "Measured hours of all the calculations that this pair draws on, most of which other records share. A card is a GPU.", "programs": ["dft", "dft", "PET-MAD-S 1.6.0", "dft-python", "simple-dftd3 1.7"], "r²SCAN+rVV10": {"core_hours": 2746.29}, "rev-vdW-DF2": {"core_hours": 331.2}, "optB88-vdW": {"core_hours": 382.2}, "HSE06-D3(BJ)": {"core_hours": 23.97, "card_hours": 0.04}, "ωB97M-V": {"core_hours": 250.8, "card_hours": 0.08}, "searches, and other runs": {"core_hours": 1101.82, "card_hours": 0.29}}}